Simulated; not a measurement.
{"formula": "BaSrMgSi2O7", "space_group": "P2_1", "property": "point defect", "of": {"defect": "Eu on Sr's site"}, "method": {"name": "r²SCAN supercell at one k-point, searched from several starting structures in PBEsol, corrected for its size, and set against HSE06's band edges", "program": "VASP 6.6.1, with our DFT code for the band edges and the permittivity, and pydefect 0.10.1 for the correction", "known_error": "Levels of a 4f shell weren't checked against measurement, but in r²SCAN Eu's lay 1.1 and 2.9 eV nearer the valence band, in two crystals, than an empirical model of spectra puts them; formation energies were 0.5 eV off for Schottky and Frenkel pairs, nearly all in halides, and a like calculation of neutral oxygen vacancies was 0.8 eV off."}, "notes": ["Charges from +3 to −1 were calculated, in a supercell of 48 atoms whose images lie 9.6 Å apart. There, at one mean-value k-point, away from Γ, VASP relaxed 17 defect structures with PBEsol, and then, with r²SCAN, the best at each charge that the defect held. A relaxation stops, often at its first step in the second functional, once it is predicted to gain under 4 meV more in the first or 8 meV in the second, and that gain is counted. One that runs out of steps may have up to 50 meV left. The size correction (after Kumagai and Oba) uses a static permittivity of 7.1 to 8.4 by axis.", "Where Eu has a partly filled d or f shell, its levels are less sure, since r²SCAN misplaces such a shell. Spin–orbit coupling is left out, though it is strong in the f shell of Eu.", "Each charge's spin was set by Hund's rule. Only the nearest neighbours are listed, so longer bonds may be left out. HSE06 often makes so wide a gap too narrow, by a few tenths of an eV or, in the widest, by over 2 eV, so levels may lie further from one edge or both than is given, and one just inside the true gap may be missed. The edges' error also passes into the formation energies of charged states, and of those with a shallow or localised carrier.", "The remaining notes are on the crystal's structure and ground state.", "The gap in r²SCAN is typically 20 to 30% too narrow, by our tests."], "caution": "Some of these results are doubtful; see the notes after them.", "values": {"host_band_gap_eV": 6.3, "stable_charges": [1, 0], "transition_levels": [{"charges": "+1/0", "above_valence_band_eV": 3.16, "below_conduction_band_eV": 3.14}], "formation_energy_with_fermi_level_at_valence_band_top_eV": {"+1": -3.19, "0": -0.03}, "formation_energy_with_fermi_level_in_mid_gap_eV": -0.04, "growth_for_these_energies": {"favours_the_defect": "most", "chemical_potentials_from_elements_at_0_K_eV": {"Eu": -3.31, "Sr": -3.63}, "in_equilibrium_with": ["solid Sr₂MgSi₂O₇ from the Materials Project", "solid Eu₂MgSi₂O₇ from the Materials Project"]}, "unpaired_electrons": {"+1": 6, "0": 7}, "capture_of_a_carrier": {"charge_before": 0, "captures": "hole", "zero_phonon_line_eV": 3.16, "relaxation_energy_eV": 0.95, "mean_phonon_energy_meV": 56, "huang_rhys_factor": 17.0, "classical_barrier_to_nonradiative_capture_eV": 1.29, "emission_peak_if_radiative_eV": 2.21, "emission_width_at_300_K_eV": 0.61}}, "structure": {"cell": {"a": 5.275, "b": 8.122, "c": 8.126, "beta": 90.91}, "sites": [["Ba", "2a", 0.0131, 0, 0.0881], ["Sr", "2a", 0.0042, 0.6662, 0.4162], ["Mg", "2a", 0.4979, 0.8335, 0.747], ["Si", "2a", 0.4446, 0.4708, 0.6016], ["Si", "2a", 0.4562, 0.1952, 0.8767], ["O", "2a", 0.2397, 0.6911, 0.1273], ["O", "2a", 0.2513, 0.9727, 0.4045], ["O", "2a", 0.2953, 0.4111, 0.4347], ["O", "2a", 0.3109, 0.0274, 0.8189], ["O", "2a", 0.3122, 0.642, 0.6613], ["O", "2a", 0.3357, 0.2551, 0.0503], ["O", "2a", 0.3492, 0.3333, 0.7404]], "relaxed_in": "r²SCAN", "starting_structure": "a calculated one from the Materials Project"}, "ground_state": {"method": "r²SCAN", "program": "our DFT code", "energy_above_hull_meV_per_atom": 1, "magnetic_order": "none"}, "notes_on_the_results": {"notes": ["Aligned by the mean electrostatic potential, HSE06's valence-band top lies 0.81 eV below r²SCAN's, and its conduction-band bottom 0.27 eV above r²SCAN's, whose gap is 5.22 eV with the supercell's settings. Unless it is said below, a deep level stays put while those edges move, so its depth changes by that edge's shift.", "At a charge of +1, with six unpaired electrons and 97% of the atoms' spin on one Eu, it has 8 O at 2.37 to 2.75 Å, where Sr had 8 O at 2.54 to 2.83 Å. At a charge of 0, with seven unpaired electrons and 99% of the atoms' spin on one Eu, it has 8 O at 2.52 to 2.81 Å, where Sr had 8 O at 2.54 to 2.83 Å.", "These energies put the crystal 1 meV per atom above its competing phases of other formulas, which is within the functional's error, so it is taken as level with them, which narrows the chemical potentials' range or fixes them.", "At a charge of 0 the defect can capture a hole from the valence-band top, which frees 3.16 eV. The atoms then move, by 2.3 amu^½ Å in mass-weighted distance, and give 0.95 eV to phonons, so the emission peaks at 2.21 eV. Of that relaxation, 0.47 eV is the correction for the cell's size, mostly for the ions' polarisation beyond it. The motion and its forces are only those within the cell. By the forces that set off that motion, the phonons' mean energy is 56 meV, and so the Huang–Rhys factor is 17. That makes the band 0.54 eV wide at half its height in the cold, and 0.61 eV at 300 K. The two states' parabolas cross 1.3 eV up, which is the classical barrier to capture without light. Any error in HSE06's gap passes into these energies. Stiff modes rule the phonons' mean energy, so the Huang–Rhys factor is a lower bound. This isn't the light of a transition within Eu's own d or f shells, which wasn't calculated. The hole is taken from its band's edge, though by this method it first traps itself in this crystal, by 0.84 eV, which would lower the zero-phonon line by as much. In our tests in GaN, this method's emission peaks were 0.15 to 0.9 eV too low.", "O₂ is taken as no richer than at 1000 K and 1 bar, and all else is at 0 K. With the Fermi level less than 3.19 eV above the valence-band top its energy is below zero, so it would form until it had pushed the Fermi level back. When neutral it costs about nothing, so it mixes freely with the host."]}, "run_times": {"this_property": ["Our DFT code, r²SCAN single point (24 atoms, 24 k-points): 21 s on 4 vCPUs (Intel Xeon).", "Our DFT code, HSE06 single point (24 atoms, 16 k-points): 82 s on 16 vCPUs (Intel Xeon).", "Our DFT code, r²SCAN single point with band energies (24 atoms, 54 k-points, bands at 4 k-points): 32 s on 4 vCPUs (Intel Xeon).", "Our DFT code, r²SCAN DFPT Γ-point phonons, permittivity and Born charges with their ground state (24 atoms, 24 k-points, further k-points of its own for the field's response): 59 s on 16 vCPUs (AMD EPYC).", "pydefect, finite-size charge corrections, 20 runs: 2 to 3 s each on 4 vCPUs, summing to 44 s.", "Its runs, timed or not, include those on the perfect crystal, and any on an element, but not those behind its hull of competing phases."]}}